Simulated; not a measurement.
{"formula": "FePtSbO6", "space_group": "P-31c", "property": "infrared spectrum", "method": {"name": "r²SCAN+U (U = 2.5 eV on Fe), from the harmonic vibrations at Γ and the Born charges, with those charges from Berry phases, and with the electronic permittivity in HSE06", "program": "dft", "known_error": "In our tests of r²SCAN on 200 measured infrared and Raman lines of 41 crystals, half of the frequencies were within 1.6% and nine in ten within 7%, soft ones worst, but no intensity was compared with a measurement; none of those tests was on a magnet."}, "notes": ["In our tests HSE06's electronic permittivity was 5% below the measured one in MnO, and 7 to 25% below PBEsol+U's in four oxides.", "By symmetry, the optical modes are 3A1g + 8Eg, seen in Raman spectra alone; 5A2u + 9Eu, seen in infrared spectra alone; and 4A1u + 5A2g, seen in neither.", "Only a few kinds of bond are examined in naming a mode's motion, so it may also stretch others.", "The lines are at their harmonic, transverse frequencies. Stability away from Γ wasn't calculated. Intensities are areas, averaged over directions and for a mole of the formula as it's written. A relative one has the largest as 100, and is null where symmetry forbids the line. Brackets give the direction of the field that is absorbed. Only the main shares of the kinetic energy are given.", "The values leave out spin–orbit coupling.", "The remaining notes are on the crystal's structure and ground state.", "In our tests on oxides, the gap in r²SCAN with a U missed measured ones by 0.5 eV on average, and was about as often too wide as too narrow.", "r²SCAN+U can choose the wrong magnetic order, or give one to a crystal that really has none."], "values": {"infrared_active_lines": 14, "strongest_line_cm-1": 532, "its_intensity_km_per_mol": 3426, "total_intensity_km_per_mol": 7462, "highest_polar_longitudinal_frequency_cm-1": 699, "lines": [{"frequency_cm-1": 103, "symmetry": "Eg", "relative_intensity": null, "raman_active": true, "kinetic_energy": "Pt 54%, Sb 29%, O 18%"}, {"frequency_cm-1": 135, "symmetry": "A2g", "relative_intensity": null, "raman_active": false, "kinetic_energy": "Pt 86%"}, {"frequency_cm-1": 151, "symmetry": "A2u (∥ c)", "relative_intensity": 7, "raman_active": false, "kinetic_energy": "Pt 38%, Sb 38%, Fe 17%"}, {"frequency_cm-1": 157, "symmetry": "A2g", "relative_intensity": null, "raman_active": false, "kinetic_energy": "Sb 86%"}, {"frequency_cm-1": 181, "symmetry": "Eu (⊥ c)", "relative_intensity": 2, "raman_active": false, "kinetic_energy": "Fe 83%"}, {"frequency_cm-1": 215, "symmetry": "A2u (∥ c)", "relative_intensity": 11, "raman_active": false, "kinetic_energy": "Fe 68%, Sb 22%"}, {"frequency_cm-1": 217, "symmetry": "Eu (⊥ c)", "relative_intensity": 23, "raman_active": false, "kinetic_energy": "Fe 80%"}, {"frequency_cm-1": 240, "symmetry": "Eu (⊥ c)", "relative_intensity": 0, "raman_active": false, "kinetic_energy": "O 79%"}, {"frequency_cm-1": 257, "symmetry": "A1u", "relative_intensity": null, "raman_active": false, "kinetic_energy": "Fe 93%"}, {"frequency_cm-1": 264, "symmetry": "Eg", "relative_intensity": null, "raman_active": true, "kinetic_energy": "Sb 58%, Pt 28%"}, {"frequency_cm-1": 278, "symmetry": "A2u (∥ c)", "relative_intensity": 0, "raman_active": false, "kinetic_energy": "O 87%"}, {"frequency_cm-1": 290, "symmetry": "Eu (⊥ c)", "relative_intensity": 6, "raman_active": false, "kinetic_energy": "Sb 49%, O 20%, Fe 17%"}, {"frequency_cm-1": 326, "symmetry": "Eg", "relative_intensity": null, "raman_active": true, "kinetic_energy": "O 93%"}, {"frequency_cm-1": 337, "symmetry": "Eu (⊥ c)", "relative_intensity": 10, "raman_active": false, "kinetic_energy": "O 89%"}, {"frequency_cm-1": 343, "symmetry": "A2g", "relative_intensity": null, "raman_active": false, "kinetic_energy": "O 96%"}, {"frequency_cm-1": 377, "symmetry": "A1u", "relative_intensity": null, "raman_active": false, "kinetic_energy": "O 97%"}, {"frequency_cm-1": 386, "symmetry": "Eg", "relative_intensity": null, "raman_active": true, "kinetic_energy": "O 93%"}, {"frequency_cm-1": 425, "symmetry": "A1g", "relative_intensity": null, "raman_active": true, "kinetic_energy": "O 100%"}, {"frequency_cm-1": 530, "symmetry": "Eg", "relative_intensity": null, "raman_active": true, "kinetic_energy": "O 100%", "motion": "stretches Sb–O"}, {"frequency_cm-1": 532, "symmetry": "Eu (⊥ c)", "relative_intensity": 100, "raman_active": false, "kinetic_energy": "O 86%", "motion": "stretches Pt–O"}, {"frequency_cm-1": 537, "symmetry": "A2g", "relative_intensity": null, "raman_active": false, "kinetic_energy": "O 93%", "motion": "stretches Sb–O and Pt–O"}, {"frequency_cm-1": 545, "symmetry": "Eu (⊥ c)", "relative_intensity": 5, "raman_active": false, "kinetic_energy": "O 99%", "motion": "stretches Sb–O"}, {"frequency_cm-1": 549, "symmetry": "A2u (∥ c)", "relative_intensity": 43, "raman_active": false, "kinetic_energy": "O 83%", "motion": "stretches Sb–O"}, {"frequency_cm-1": 554, "symmetry": "Eg", "relative_intensity": null, "raman_active": true, "kinetic_energy": "O 90%", "motion": "stretches Pt–O"}, {"frequency_cm-1": 568, "symmetry": "A2u (∥ c)", "relative_intensity": 3, "raman_active": false, "kinetic_energy": "O 94%", "motion": "stretches Pt–O"}, {"frequency_cm-1": 592, "symmetry": "A1g", "relative_intensity": null, "raman_active": true, "kinetic_energy": "O 100%", "motion": "stretches Pt–O"}, {"frequency_cm-1": 596, "symmetry": "Eg", "relative_intensity": null, "raman_active": true, "kinetic_energy": "O 99%", "motion": "stretches Pt–O"}, {"frequency_cm-1": 607, "symmetry": "A1u", "relative_intensity": null, "raman_active": false, "kinetic_energy": "O 99%", "motion": "stretches Pt–O"}, {"frequency_cm-1": 607, "symmetry": "Eu (⊥ c)", "relative_intensity": 5, "raman_active": false, "kinetic_energy": "O 99%", "motion": "stretches Pt–O"}, {"frequency_cm-1": 617, "symmetry": "Eg", "relative_intensity": null, "raman_active": true, "kinetic_energy": "O 93%", "motion": "stretches Sb–O"}, {"frequency_cm-1": 644, "symmetry": "Eu (⊥ c)", "relative_intensity": 3, "raman_active": false, "kinetic_energy": "O 95%", "motion": "stretches Sb–O"}, {"frequency_cm-1": 663, "symmetry": "A1u", "relative_intensity": null, "raman_active": false, "kinetic_energy": "O 97%", "motion": "stretches Sb–O"}, {"frequency_cm-1": 677, "symmetry": "A1g", "relative_intensity": null, "raman_active": true, "kinetic_energy": "O 100%", "motion": "stretches Sb–O"}, {"frequency_cm-1": 695, "symmetry": "A2g", "relative_intensity": null, "raman_active": false, "kinetic_energy": "O 89%", "motion": "stretches Pt–O and Sb–O"}]}, "structure": {"cell": {"a": 5.134, "c": 8.672}, "sites": [["Fe", "2b", 0, 0, 0], ["Pt", "2c", "1/3", "2/3", 0.25], ["Sb", "2d", "2/3", "1/3", 0.25], ["O", "12i", 0.0025, 0.3404, 0.6277]], "relaxed_in": "r²SCAN+U (U = 2.5 eV on Fe)", "starting_structure": "a calculated one from the Alexandria database"}, "ground_state": {"method": "r²SCAN+U", "program": "dft", "energy_above_hull_meV_per_atom": 64, "magnetic_order": "antiferromagnetic"}, "notes_on_the_results": {"notes": ["The Born charges, as means over directions and each element's atoms, are 4.65 for Fe, 2.65 for Pt, 5.10 for Sb and −2.07 for O. A line's dipole needn't follow from the mean Born charges, since their principal values run from 1.86 to 3.04 for Pt, from 3.69 to 5.81 for Sb and from −3.07 to −0.92 for O."]}, "run_times": {"this_property": ["r²SCAN+U finite-difference Γ-point phonons with their ground state (18 atoms, 75 k-points, spin-polarised): 3.8 min on 16 vCPUs (AMD EPYC).", "r²SCAN+U single point with Berry-phase polarisation, 10 runs (18 atoms, 144 k-points, spin-polarised): 8 to 38 s each on 16 vCPUs (AMD EPYC), summing to 4.0 min.", "HSE06 single point (18 atoms, 32 k-points, spin-polarised): 27 s on 16 vCPUs (AMD EPYC).", "HSE06 DFPT permittivity and Born charges with their ground state (18 atoms, 32 k-points, further k-points of its own for the field's response, spin-polarised): 2.8 min on 32 vCPUs (AMD EPYC).", "Together these used 3.7 vCPU-hours."]}}